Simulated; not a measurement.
{"formula": "Sb4(P2Se6)3", "space_group": "P2_1/c", "property": "refractive index and optical absorption", "method": {"name": "r²SCAN+rVV10 by independent particles, moved to HSE06's gap, without excitons, local fields, phonons or spin–orbit coupling", "program": "dft", "known_error": "In our tests on 54 crystals with direct gaps over 1.2 eV, it missed the refractive index measured below the gap by 3% on average, while Abbe numbers were about a quarter too high, and absorption near the edge was often only half the measured."}, "notes": ["Local fields would lower the index and the absorption most for light polarised perpendicular to its layers. In our tests on four layered semiconductors, that index less the one within the layers was 0.2 to 0.6 too high, so a large birefringence may be half the real one, and a small one many times too small or of the wrong sign. If p, d or f levels of Sb form a band edge, spin–orbit coupling mixes them, which can brighten a weak or forbidden transition, though not one that parity forbids.", "The onsets share the error of HSE06's gap. In our tests on 150 semiconductors to which it gave 1 to 4 eV, HSE06 missed the measured gap by 0.3 eV on average, and was up to about 1 eV too narrow in ionic ones.", "The remaining notes are on the crystal's structure and ground state.", "The gap in r²SCAN+rVV10 is typically 20 to 30% too narrow, by our tests."], "caution": "Some of these results are doubtful; see the notes after them.", "values": {"refractive_index_at_long_wavelengths": 3.04, "electronic_permittivity": 9.26, "refractive_index_at_589_nm": 3.62, "refractive_index_at_589_nm_by_polarisation": {"at 8° from c": 3.38, "along b": 3.72, "nearly perpendicular to the bc plane": 3.74}, "birefringence_at_long_wavelengths": 0.228, "birefringence_at_589_nm": 0.365, "abbe_number": null, "onset_of_direct_absorption_at_1_per_μm_eV": 2.23, "onset_above_band_gap_eV": 0.16, "onset_of_direct_absorption_at_10_per_μm_eV": 2.52, "direct_absorption_at_589_nm_per_μm": 0.061, "efficiency_of_an_ideal_solar_cell_0.5_μm_thick_by_direct_absorption_percent": 17.1}, "structure": {"cell": {"a": 9.553, "b": 7.49, "c": 22.884, "beta": 113.64}, "sites": [["Sb", "4e", 0.0531, 0.0906, 0.343], ["Sb", "4e", 0.3896, 0.2129, 0.6422], ["P", "4e", 0.0752, 0.0704, 0.1439], ["P", "4e", 0.2472, 0.6491, 0.6856], ["P", "4e", 0.4229, 0.5477, 0.9513], ["Se", "4e", 0.1255, 0.1526, 0.0608], ["Se", "4e", 0.1483, 0.0537, 0.8811], ["Se", "4e", 0.1491, 0.2258, 0.7176], ["Se", "4e", 0.1578, 0.6498, 0.1077], ["Se", "4e", 0.1985, 0.5766, 0.9575], ["Se", "4e", 0.2242, 0.7487, 0.2698], ["Se", "4e", 0.4327, 0.1423, 0.3829], ["Se", "4e", 0.4739, 0.5356, 0.7025], ["Se", "4e", 0.4823, 0.1834, 0.053]], "relaxed_in": "r²SCAN+rVV10", "starting_structure": "a calculated one from the Materials Project"}, "ground_state": {"method": "r²SCAN+rVV10", "program": "dft", "energy_above_hull_meV_per_atom": 0, "magnetic_order": "none"}, "notes_on_the_results": {"notes": ["Every transition is moved up by 0.42 eV, which makes the least direct gap 2.09 eV, as in HSE06. The band gap in HSE06 is 2.07 eV, and without phonons nothing is absorbed between the two.", "The transition across r²SCAN+rVV10's least direct gap, at Γ, is forbidden or nearly so: its Kane energy 2|p|²/m is under 0.01 eV. The first transition at that point whose mean Kane energy is 1 eV or more lies 0.38 eV higher.", "The polarisations' onsets lie close together: their spread, from where one reaches 1 per μm to where all do, is 0.06 eV.", "Up to 9 eV, the mean ε₂, smoothed by 0.1 eV, has peaks of 13 at 3.6 eV and 5.8 at 8.4 eV.", "Light of 589 nm lies above the direct gap, so the index there is the real part of a complex one, which we haven't tested and which can change fast with the wavelength. The mean index rises by 0.7542 from 656 to 486 nm, for an Abbe number of 3.5, which doesn't count, since the crystal absorbs at or near those wavelengths.", "Sunlight (AM1.5G) offers 13.1 mA/cm² above the band gap of 2.07 eV, of which a film 500 nm thick on a mirror, with no reflection at its front, absorbs 10.5. With only the radiative loss of a perfect absorber with that gap, a film's efficiency would be 17.1%."]}, "run_times": {"this_property": ["HSE06 single point with band energies (56 atoms, 4 k-points, bands at 3 k-points): 81 s on 32 vCPUs (AMD EPYC).", "r²SCAN+rVV10 single point with independent-particle optics (56 atoms, 12 k-points, 267 empty bands, k·p interpolation between the k-points): 58 min on 32 vCPUs (AMD EPYC).", "r²SCAN+rVV10 single point with independent-particle optics (56 atoms, 12 k-points, 1 k-point for the optics, 99 empty bands): 61 s on 16 vCPUs (AMD EPYC).", "Together these used 32 vCPU-hours."]}}